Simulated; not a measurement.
{"formula": "Mg2HfSn", "space_group": "P4/mmm", "property": "orbital make-up of the electronic states", "method": {"name": "r²SCAN, with Löwdin's projections of the states", "program": "our DFT code", "known_error": "In our tests on 61 crystals, our DFT code and VASP agreed within 0.05 eV on a centre and 1 point on a share nine times in ten, but another choice of orbitals often changes a share by 10 to 60% of itself, and typically moves a centre by 0.1 eV, or by 0.3 for an early metal's d and 0.7 for a metal's p."}, "notes": ["Our DFT code projects the states on free atoms' orbitals, made orthogonal by Löwdin's method, and our own script averages over energy, so counts and shares are approximate.", "A shell's centre is the mean energy of the middle 80% of its filled states, over all its element's atoms, and its marks are the means around their 10% and 90% points. Its count includes its share of the bonds, so a formally empty shell has one too.", "Energies are from the Fermi level, and states are counted down to −17 eV. A shell may have gaps between its marks, so its centre is a mean and needn't be a level. Weight in a distant band can pull a mark far out, and the centre too.", "Densities of states are of both spins, and are converged to about 5%, except beside narrow peaks and in dips. Those at the Fermi level are averaged over about 0.1 eV, so beside a steep edge they take in its tail.", "The rest of the states lies in shells that aren't named, such as most elements' outer s, or in no orbital, as between the atoms. Most metals' empty p shells aren't projected on, so their neighbours' counts and shares take in part of that weight.", "These states are calculated without spin–orbit coupling, which would split Hf 5d and Sn 5p."], "structure": {"cell": {"a": 4.319, "c": 4.479}, "sites": [["Mg", "2e", 0, 0.5, 0.5], ["Hf", "1a", 0, 0, 0], ["Sn", "1c", 0.5, 0.5, 0]], "relaxed_in": "r²SCAN", "starting_structure": "a calculated one from the Alexandria database"}, "values": {"filled_shells": {"Hf 5d": {"electrons_per_atom": 3.7, "centre_eV": -1.97, "lower_mark_eV": -5.1, "upper_mark_eV": -0.3}, "Sn 5s": {"electrons_per_atom": 1.5, "centre_eV": -8.33, "lower_mark_eV": -9.6, "upper_mark_eV": -4.6}, "Sn 5p": {"electrons_per_atom": 3.6, "centre_eV": -3.38, "lower_mark_eV": -5.6, "upper_mark_eV": -1.5}}, "states_at_the_fermi_level_per_eV_per_atom": 0.41, "mean_states_per_eV_per_atom_in_ranges_from_the_fermi_level": {"−1.5 to 0 eV": 0.37, "−0.3 to 0 eV": 0.42, "0 to 0.3 eV": 0.41, "0 to 1.5 eV": 0.62}, "shares_at_the_fermi_level_percent": {"Hf 5d": 65, "Sn 5p": 13, "Sn 5s": 1, "the rest": 20}, "states_at_the_fermi_level_per_eV_per_atom_of_its_element": {"Hf 5d": 1.08, "Sn 5s": 0.019, "Sn 5p": 0.22}}, "ground_state": {"method": "r²SCAN", "program": "our DFT code", "energy_above_hull_meV_per_atom": 82, "magnetic_order": "none"}, "notes_on_the_results": {"notes": ["Within 1.5 eV of the Fermi level the density of states, per eV and atom and averaged over about 0.1 eV, is highest (0.82) at +1.40 eV. Within 1.5 eV of the Fermi level it is lowest (0.31) at −0.80 eV."]}, "run_times": {"this_property": ["Our DFT code, r²SCAN single point with density of states (4 atoms, 8×8×8 k-mesh, 15×15×15 k-mesh for the density of states): 21 s on 4 vCPUs (AMD EPYC)."]}}